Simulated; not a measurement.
{"formula": "TiPd3In2", "space_group": "P4/mmm", "property": "orbital make-up of the electronic states", "method": {"name": "r²SCAN, with Löwdin's projections of the states", "program": "our DFT code", "known_error": "In our tests on 61 crystals, our DFT code and VASP agreed within 0.05 eV on a centre and 1 point on a share nine times in ten, but another choice of orbitals often changes a share by 10 to 60% of itself, and typically moves a centre by 0.1 eV, or by 0.3 for an early metal's d and 0.7 for a metal's p."}, "notes": ["Our DFT code projects the states on free atoms' orbitals, made orthogonal by Löwdin's method, and our own script averages over energy, so counts and shares are approximate.", "A shell's centre is the mean energy of the middle 80% of its filled states, over all its element's atoms, and its marks are the means around their 10% and 90% points. Its count includes its share of the bonds, so a formally empty shell has one too.", "Energies are from the Fermi level, and states are counted down to −12 eV, or −17 for Ti 3d, In 5s and In 5p. A shell may have gaps between its marks, so its centre is a mean and needn't be a level. Weight in a distant band can pull a mark far out, and the centre too.", "Densities of states are of both spins, and are converged to about 5%, except beside narrow peaks and in dips. Those at the Fermi level are averaged over about 0.1 eV, so beside a steep edge they take in its tail.", "The rest of the states lies in shells that aren't named, such as most elements' outer s, or in no orbital, as between the atoms. Most metals' empty p shells aren't projected on, so their neighbours' counts and shares take in part of that weight.", "These states are calculated without spin–orbit coupling, which would split In 5p."], "caution": "The crystal's structure or ground state is in some doubt; see the notes after the results.", "values": {"filled_shells": {"Ti 3d": {"electrons_per_atom": 2.7, "centre_eV": -2.41, "lower_mark_eV": -4.9, "upper_mark_eV": -0.3}, "Pd 4d": {"electrons_per_atom": 9.3, "centre_eV": -3.6, "lower_mark_eV": -5.0, "upper_mark_eV": -2.1}, "In 5s": {"electrons_per_atom": 1.0, "centre_eV": -6.52, "lower_mark_eV": -8.9, "upper_mark_eV": -1.8}, "In 5p": {"electrons_per_atom": 2.2, "centre_eV": -3.7, "lower_mark_eV": -7.4, "upper_mark_eV": -0.6}}, "states_at_the_fermi_level_per_eV_per_atom": 0.3, "mean_states_per_eV_per_atom_in_ranges_from_the_fermi_level": {"−1.5 to 0 eV": 0.5, "−0.3 to 0 eV": 0.35, "0 to 0.3 eV": 0.31, "0 to 1.5 eV": 0.77}, "shares_at_the_fermi_level_percent": {"Ti 3d": 39, "In 5p": 27, "Pd 4d": 20, "In 5s": 5, "the rest": 9}, "states_at_the_fermi_level_per_eV_per_atom_of_its_element": {"Ti 3d": 0.69, "Pd 4d": 0.12, "In 5s": 0.046, "In 5p": 0.24}}, "structure": {"cell": {"a": 3.282, "c": 9.412}, "sites": [["Ti", "1a", 0, 0, 0], ["Pd", "1d", 0.5, 0.5, 0.5], ["Pd", "2h", 0.5, 0.5, 0.1476], ["In", "2g", 0, 0, 0.3272]], "relaxed_in": "r²SCAN", "starting_structure": "a calculated one from the Alexandria database"}, "ground_state": {"method": "r²SCAN", "program": "our DFT code", "energy_above_hull_meV_per_atom": 13, "magnetic_order": "none"}, "notes_on_the_results": {"notes": ["Within 1.5 eV of the Fermi level the density of states, per eV and atom and averaged over about 0.1 eV, is highest (1.30) at +0.60 eV. It stays above half of that from +0.43 to +1.03 eV. Within 1.5 eV of the Fermi level it is lowest (0.30) at the Fermi level.", "The remaining notes are on the crystal's structure and ground state.", "Another structure of this formula, one from Alexandria in space group Cmmm, lies 9 meV per atom below the crystal."]}, "run_times": {"this_property": ["Our DFT code, r²SCAN single point with density of states (6 atoms, 484 k-points, 2,800-point k-mesh for the density of states): 27 s on 4 vCPUs (AMD EPYC)."]}}